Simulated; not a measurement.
{"fragment": "O", "formula": "O", "face": "Ru(10-11)", "about": "Part of a network of reactions for the thermal atomic layer deposition of Ru on itself. The slab was cut from the crystal at rev-vdW-DF2's lattice (a = 2.711, c = 4.276 Å), and is 6.5 Å thick, with its lowest 50% of atoms held. In rev-vdW-DF2 its surface energy is 10% above that of the lowest face that was tried, (0001). In rev-vdW-DF2's tests of this slab with Cl, CO and an adatom, a finer k-mesh than the energies' moved an energy of adsorption by up to 0.02 eV (1.0%), a wider cell (where the site was the same) by 0.008 eV (0.4%), and more held layers by 0.09 eV (4.8%), where the percentages are of those energies' mean size.", "method": "Plane-wave PAW DFT. rev-vdW-DF2 made the structures and vibrations, from starts that learned potentials proposed, and r²SCAN+rVV10, optB88-vdW and RPBE are single points on those structures. optB88-vdW is close kin to rev-vdW-DF2, so their agreement shows little, and RPBE has no dispersion, so it binds large fragments too weakly. A star marks what is adsorbed. Each fragment is alone in its cell on a clean face, where a film that grows is crowded and rough. Energies are electronic, with no zero-point energy unless they say so. The slab is Ru56, with its lowest 28 atoms held, in a cell of 0.93 nm² by 20 Å, with a dipole correction. Its k-mesh is 2×2 shifted for structures and 3×3 for energies, which are extrapolated from a Gaussian smearing of 0.2 eV. Each energy had a search for lower electronic states. rev-vdW-DF2's also tested for a magnet, and the other methods have spin only where it found one. Free molecules and solids were relaxed in rev-vdW-DF2 too, in cells and meshes of their own, and each method has one cutoff for them and the slab. Atoms count as bonded within 1.22 times the sum of their covalent radii plus 0.1 Å, and hollows of different stacking aren't told apart. Wavenumbers are with the slab held still, so by the reduced mass the stretch of a bond to one of its atoms is too low, by up to about half where that atom is much the lighter.", "search": "The learned potential PET-MAD relaxed 32 starts, which were made by docking it at random sites. Another learned potential relaxed 48 more starts. DFT relaxed 5 of the proposed structures.", "known_errors": ["Against 9 binding energies of H, O and small molecules on Ru, Rh and Ir, derived from measurements, the mean absolute error was 0.33 eV (29% of the mean size) in rev-vdW-DF2, 0.49 (43%) in r²SCAN+rVV10, 0.33 (29%) in optB88-vdW and 0.29 (25%) in RPBE. In rev-vdW-DF2, all of them were too strong. RPBE's error is mostly that of NH₃ and two alkanes, which it binds too weakly or not at all. In rev-vdW-DF2, 7 differences between them of over 0.2 eV (0.61 on average) were 25% off, and 100% had the right sign. So rev-vdW-DF2 missed our pass mark (0.2 eV and 25%, with differences under 50% off and 85% right in sign). Trends between faces are barely tested. No measured case had a halogen, a precursor or a large ligand, or was on Mo or a compound.", "A random 75 early fragments were searched again, about three times as hard and from another seed. In rev-vdW-DF2 that found a state over 0.1 eV lower (3% of a mean formation energy) in 6 of them, by at most 0.8 eV. The larger ones among them had had about 50 to 65 starts on PET-MAD, where later ones have 112."], "formation_energy_eV": {"reaction": "H2O(g) → O* + H2(g)", "rev-vdW-DF2": -0.72, "r²SCAN+rVV10": -0.76, "optB88-vdW": -0.75, "RPBE": -0.33, "range": "0.43 eV, 67% of their mean size (0.04 eV without RPBE)", "signs": "agree"}, "in_rev-vdW-DF2": {"bonded": "O to 3 Ru", "bonds_to_the_slab_Å": {"O1–Ru(s)": [2.01, 2.02, 2.02]}, "bader_charge_e": -0.84, "work_function_eV": {"clean": 5.2, "with_it": 5.36}, "d_band_centre_of_the_bonded_atoms_when_clean_eV": -1.38, "largest_move_of_a_slab_atom_Å": 0.07, "wavenumbers_cm-1": "309 323 542", "poses_and_their_eV_above_it_on_the_structures_mesh": [["O to 3 Ru", 0.0], ["O to 4 Ru", 0.21], ["O to 3 Ru", 0.23], ["O to 2 Ru", 0.54]], "structure_Å": "O1 0.00 0.00 1.27; Ru(s) -1.33 0.00 -0.24; Ru(s) 0.87 1.35 0.07; Ru(s) 0.86 -1.36 0.06"}, "run_times": ["a search for a fragment's poses with the learned potential PET-MAD (57 atoms): 30 s on 16 vCPUs (AMD EPYC).", "relaxations with a learned potential, and not DFT (57 atoms): 4 s on one shared H100.", "rev-vdW-DF2 relaxation of a slab, 6 runs (56 to 57 atoms): 27 to 123 s each on 16 vCPUs (AMD EPYC, Intel Xeon).", "rev-vdW-DF2 single point on a slab, with a search for lower electronic states, 3 runs (56 to 57 atoms): 19 to 235 s each on 16 vCPUs (AMD EPYC, Intel Xeon).", "r²SCAN+rVV10 single point on a slab, with a search for lower electronic states, 2 runs (56 to 57 atoms): 101 to 122 s each on 16 vCPUs (AMD EPYC).", "optB88-vdW single point on a slab, with a search for lower electronic states, 2 runs (56 to 57 atoms): 26 to 87 s each on 16 vCPUs (AMD EPYC, Intel Xeon).", "RPBE single point on a slab, with a search for lower electronic states, 2 runs (56 to 57 atoms): 19 to 51 s each on 16 vCPUs (AMD EPYC, Intel Xeon).", "rev-vdW-DF2 force constants of an adsorbate by finite differences in the DFT code (57 atoms): 54 s on 16 vCPUs (AMD EPYC)."]}